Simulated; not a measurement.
{"formula": "Bi5O7I", "space_group": "C2/m", "property": "relaxed structure and formation energy", "method": {"name": "r²SCAN+rVV10", "program": "dft", "known_error": "On layered crystals in our tests, it missed measured formation enthalpies by 0.08 eV per atom and volumes by 1.9% on average. Its competing phases and elements may have used one too. Put on one zero, their energies agreed within 0.13 meV per atom in nine of ten, but about one magnetic run in fifty ended in another state."}, "notes": ["The values with spin–orbit coupling rest on a further run, with no atom moved. All the others leave it out. In our tests on four compounds of Pb, formation energies lay 0.12 eV per atom below measured enthalpies on average without the coupling, and 0.03 below with it.", "The hull is built from a list of measured and predicted phases of these elements, in the same method. Most of those were relaxed by a learned potential and then loosely by DFT, which in a few left the potential's cell as it was.", "Without spin–orbit coupling, which lowers free atoms of Tl, Pb, Bi and Po, the cohesive energy is too high.", "A label such as Bi1 counts that element's sites, in the structure's order.", "The formation energy is relative to rhombohedral Bi, O₂ molecules and solid I₂.", "Without spin–orbit coupling, a wide gap in r²SCAN+rVV10 of an oxide of Bi is typically within about 10% of the measured edge of absorption.", "With spin–orbit coupling a gap in r²SCAN+rVV10 is usually too narrow, so it needn't be nearer the real one than the gap without."], "caution": "Some of these results are doubtful; see the notes after them.", "structure": {"cell": {"a": 18.27, "b": 4.237, "c": 13.215, "beta": 107.83}, "sites": [["Bi", "4i", 0.0271, 0, 0.3598], ["Bi", "4i", 0.0986, 0, 0.1237], ["Bi", "4i", 0.2433, 0, 0.8707], ["Bi", "4i", 0.2952, 0, 0.6334], ["Bi", "4i", 0.3793, 0, 0.4125], ["O", "4i", 0.0914, 0, 0.5222], ["O", "4i", 0.1217, 0, 0.2939], ["O", "4i", 0.1991, 0, 0.7067], ["O", "4i", 0.2135, 0, 0.1205], ["O", "4i", 0.2714, 0, 0.4373], ["O", "4i", 0.3549, 0, 0.8349], ["O", "4i", 0.4352, 0, 0.5907], ["I", "4i", 0.4243, 0, 0.1233]], "relaxed_in": "r²SCAN+rVV10", "before_relaxation": {"source": "a calculated one from the Materials Project", "space_group": "C2/m", "cell": {"a": 18.591, "b": 4.228, "c": 13.234, "beta": 106.62}, "sites": [["Bi", "4i", 0.0309, 0, 0.3642], ["Bi", "4i", 0.1039, 0, 0.1266], ["Bi", "4i", 0.2392, 0, 0.8687], ["Bi", "4i", 0.2951, 0, 0.6318], ["Bi", "4i", 0.3777, 0, 0.4086], ["O", "4i", 0.0861, 0, 0.5284], ["O", "4i", 0.1264, 0, 0.2975], ["O", "4i", 0.1979, 0, 0.7045], ["O", "4i", 0.2161, 0, 0.1153], ["O", "4i", 0.2723, 0, 0.4392], ["O", "4i", 0.3499, 0, 0.8333], ["O", "4i", 0.4291, 0, 0.5873], ["I", "4i", 0.4291, 0, 0.1252]]}}, "values": {"formation_energy_eV_per_atom": -1.307, "energy_above_hull_meV_per_atom": 12, "cohesive_energy_eV_per_atom": 3.93, "band_gap_eV": 3.13, "gap_is_direct": false, "least_direct_gap_eV": 3.19, "density_g_per_cm3": 8.76, "volume_Å3_per_atom": 18.73, "magnetic_order": "none", "formation_energy_with_spin_orbit_eV_per_atom": -1.141, "band_gap_with_spin_orbit_eV": 2.68, "least_direct_gap_with_spin_orbit_eV": 2.73, "dimensions_of_bonding": 2, "is_polar": false, "nearest_neighbours_Å": {"Bi–O": 2.07, "O–I": 3.63}, "neighbours": {"Bi1": "5 O (4 at 2.11 to 2.26 and 1 at 3.03 Å), 5 Bi (2 at 3.65, 2 at 3.66 and 1 at 3.73 Å) and 2 I at 3.77 Å", "Bi2": "4 O (1 at 2.11, 1 at 2.16 and 2 at 2.29 Å) [BiO₄, all to one side, with angles of 73, 79, 98 and 136°]", "Bi3": "4 O (1 at 2.07, 1 at 2.23 and 2 at 2.25 Å), 3 Bi (1 at 3.54 and 2 at 3.56 Å) and 2 I at 3.74 Å [1 more O at 3.51 Å]", "Bi4": "8 O at 2.25 to 2.78 Å [BiO₈ cube]", "Bi5": "6 O (4 at 2.09 to 2.29 and 2 at 2.76 Å)", "O1": "4 Bi (1 at 2.11, 2 at 2.29 and 1 at 3.03 Å)", "O2": "4 Bi (2 at 2.16 and 2 at 2.61 Å, the nearest two 120° apart)", "O3": "4 Bi (1 at 2.07, 1 at 2.25 and 2 at 2.76 Å, the nearest two 110° apart)", "O4": "3 Bi (1 at 2.11 and 2 at 2.25 Å)", "O5": "4 Bi (1 at 2.09, 2 at 2.48 and 1 at 2.49 Å)", "O6": "4 Bi (1 at 2.23, 2 at 2.29 and 1 at 2.55 Å)", "O7": "4 Bi (3 at 2.26 and 1 at 2.78 Å)", "I": "1 O at 3.63 Å and 9 Bi at 3.74 to 3.91 Å"}, "lowest_mixture_of_other_formulas": [{"formula": "Bi3O4I", "space_group": "Pna2_1", "share_of_atoms": 0.615, "formation_energy_eV_per_atom": -1.283, "structure_is_by_analogy": true}, {"formula": "Bi2O3", "space_group": "P2_1/c", "share_of_atoms": 0.385, "formation_energy_eV_per_atom": -1.346, "structure_is_from": "the Materials Project"}], "energy_above_that_mixture_meV_per_atom": 0}, "measured": ["Measured on Bi5O7I (orthorhombic, Ibca): band gap 2.59 eV (powder, UV-Vis diffuse reflectance).", "Measured: volume 18.93 Å³/atom (diffraction)."], "notes_on_the_results": {"notes": ["DFT reaches this structure both by itself and after a learned potential has taken the relaxation's first steps. No distortion of lower symmetry was looked for, except any that an order of spins or orbitals brings, so the crystal may be unstable against one.", "Through its 4 to 8 O and 0 to 2 I, each Bi shares edges with 4 to 12 Bi, and corners with 0 to 5 Bi.", "The strongest bonds, judged by their lengths, form layers, and the shortest contact between those is Bi–O at 3.51 Å.", "The crystal lies 12 meV per atom above another structure of this formula, a measured one (COD 8104133) in space group Ibca. That structure has a formation energy of −1.319 eV per atom and 19.1 Å³ per atom, and is listed with 52 atoms in its primitive cell. On its own mesh of k-points, that structure's gap is 3.1 eV in r²SCAN+rVV10.", "No moments survive from a start with parallel spins.", "The band gap is indirect, from a point near k = (0, 0.39, 0) to Γ. The least direct gap lies at Γ. Here k is in the reciprocal axes of the conventional cell.", "Its band edges weren't searched for again with spin–orbit coupling, so its gap with that may be too wide."]}, "run_times": {"relaxation_and_ground_state": ["r²SCAN+rVV10 single point, 2 runs (26 atoms, 24 k-points, spin-polarised): 12 to 13 s each on 16 vCPUs (AMD EPYC).", "r²SCAN+rVV10 single point (26 atoms, 25 k-points): 21 s on 4 vCPUs (AMD EPYC).", "r²SCAN+rVV10 relaxation, 3 runs (26 atoms): from 16 s (15 k-points, 7 steps) to 23 s (96 k-points, 2 steps) on 16 vCPUs (AMD EPYC), summing to 56 s.", "r²SCAN+rVV10 single point with band energies, 2 runs (26 atoms, 24 k-points): 16 s (bands at 36 k-points) and 20 s (bands at 64 k-points) on 16 vCPUs (AMD EPYC).", "r²SCAN+rVV10+SOC single point with band energies (26 atoms, 25 k-points, bands at 13 k-points): 34 s on 16 vCPUs (AMD EPYC).", "Together these used 42 vCPU-minutes."]}}